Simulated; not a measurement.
{"material": "amorphous SiO₂/largely crystalline HfO₂ with an oxide layer of 75% B and 25% Tm", "family": "dipole layers between amorphous silica and largely crystalline hafnia", "design": {"dopant": "Tm", "codopant": "B", "share": 75}, "added_cations_1e14_per_cm2": {"B": 5.44, "Tm": 1.81}, "method": "Learned potentials made this structure. NEP89 quenched the two films, and PET-MAD relaxed them, and then, with every mass set to 25 u, melted the middle of the stack at 5000 K, held it at 3200 K for 4.5 ps, cooled it to 1400 K in 9 ps and then to 100 K, and relaxed it. r²SCAN in our DFT code at 500 eV (PAW, Γ point, dipole correction) then relaxed it for up to 12 steps, towards 0.12 eV/Å. Atoms tagged 0 stayed where the potentials put them, and those tagged 2 moved as one body. The undoped stacks' and crystalline oxides' values were calculated beforehand in our DFT code, with the same PAW files. A threshold shift is the vacuum step of a blank, which is the same stack with a layer of HfO₂, less this stack's. The learned potential is poor for open 4f shells, so it melted Lu in place of Tm, and only the DFT relaxation tells the two apart. There Tm is trivalent, with its 4f electrons held in the core, so their levels are left out of the gap.", "check_against_measurements": "This method missed its check: for six elements, differences between mean shifts were 0.32 V off, where 0.25 was allowed and predicting no change gives 0.44. That supports a large change's direction, and not its size. The other quantities are unchecked. No measured shift was compared for B. No measured shift was compared for Tm.", "limits": "There is no silicon channel, gate metal or fixed charge, and the layer was put at the interface by hand. The potentials have no explicit long-range electrostatics. PET-MAD's energies favour large dipoles more than r²SCAN's do, so it probably exaggerates differences between layers. The slab's free faces can set its gap. The melt's height is fixed by an assumed volume for each oxide, which the added thickness mostly repeats.", "note": "This is one small glass. Its step scatters from glass to glass by 0.6 to 1.2 V, depending on the layer, so only the mean of many is a prediction. A state's shares are as our DFT code divides it among the atoms, and another division would give other shares.", "caution": "Some of these results are doubtful; see the notes after them.", "zero_of_the_shifts": "The blank only adds HfO₂ to HfO₂, which should shift nothing, yet its vacuum step lies 0.26 ± 0.05 V from that of the stack with no layer, for an unknown cause. So the zero of these shifts is unsure by about that much, and those from the blank were mostly more negative than the measured ones. This layer's mean shift is negative from the blank and positive from the stack with no layer, so the calculation doesn't show which way it moves a threshold.", "threshold_shift_of_all_cells_V": {"mean": -0.228, "standard_error": 0.086, "cells": 127, "mean_from_the_stack_with_no_layer": 0.036}, "r2SCAN": {"vacuum_step_hafnia_less_silica_eV": 0.514, "slab_gap_eV": 3.274, "highest_filled_state_shares": {"O": 0.95, "Si": 0.0, "Hf": 0.03, "B": 0.02, "Tm": 0.0}, "lowest_empty_state_shares": {"O": 0.67, "Si": 0.23, "Hf": 0.0, "B": 0.0, "Tm": 0.09}, "threshold_shift_V": -2.107, "largest_force_left_eV_per_angstrom": 0.062, "dopants": {"B": {"effective_coordination_number": 2.96, "oxygen_bond_angstrom": 1.374, "share_of_its_oxygens_on_Si": 0.25, "share_of_its_oxygens_on_Hf": 0.62}, "Tm": {"effective_coordination_number": 4.75, "oxygen_bond_angstrom": 2.198, "share_of_its_oxygens_on_Si": 0.56, "share_of_its_oxygens_on_Hf": 0.44}}, "Si_O_Si_bridges": 43, "oxygens_on_one_Si": 10, "O_O_bonds": 0}, "structure_from_the_learned_potentials": {"cell_angstrom": [10.5, 10.5, 29.0], "elements": "O O O Si O Si O Si O O O Si Si O Si O Si O O Si O O O Si Si O O O Si Si O Si O Si O Si O Si O Si O O Si O Si O O O O Si O O O O O O O O O O Si O Si O Si O O O O O Si O O O O O Hf O Hf Hf Hf Hf O O O O Hf O O Hf O O Hf O O Hf O O Hf O O O Hf O O O O Hf O Hf Hf O O O Hf O Hf O Hf O Hf O O Hf O O O O O O O O O O Hf Hf O Hf O Hf O O Hf O O O O O B Tm B O O O O O B O O B O B Tm B", "tags": "00010110010111000001011011011100011010101001101101001010110000110101000111112111221121212222221222112111212122122211121211122221211211212212211211111111111111111111", "positions_angstrom": [[5.747, 2.725, 7.757], [1.735, 3.892, 5.788], [0.318, 4.396, 7.935], [6.566, 2.782, 9.158], [6.294, 5.914, 7.617], [5.102, 1.879, 11.72], [1.93, 3.829, 10.101], [0.259, 4.372, 6.308], [9.318, 0.576, 5.527], [7.059, 5.307, 12.459], [5.131, 6.697, 5.521], [10.325, 6.843, 11.313], [0.975, 4.914, 9.352], [3.457, 2.002, 11.545], [8.843, 1.992, 6.187], [10.344, 5.91, 5.904], [7.461, 5.685, 8.719], [9.013, 8.357, 6.167], [1.593, 8.544, 7.891], [6.273, 9.371, 11.233], [6.5, 4.325, 5.566], [5.61, 8.945, 9.832], [10.122, 0.533, 13.438], [5.953, 2.95, 6.168], [1.688, 7.816, 9.323], [6.374, 7.986, 12.094], [3.918, 0.04, 8.754], [10.365, 5.458, 10.439], [1.813, 7.657, 13.525], [4.224, 8.96, 9.074], [9.634, 3.344, 5.697], [9.035, 6.769, 6.369], [1.346, 0.962, 8.559], [2.367, 3.275, 11.596], [7.822, 9.749, 10.87], [6.416, 5.857, 5.988], [0.433, 8.048, 10.34], [2.049, 9.017, 6.408], [7.463, 1.448, 9.441], [10.226, 0.905, 8.59], [7.121, 6.461, 10.071], [4.352, 7.884, 7.86], [3.193, 3.701, 6.516], [1.873, 6.24, 9.05], [7.311, 6.672, 11.68], [0.735, 9.336, 5.551], [2.992, 8.471, 10.045], [5.626, 2.614, 13.036], [9.304, 1.963, 7.756], [8.26, 0.769, 10.654], [8.743, 6.346, 7.941], [9.842, 10.011, 7.863], [1.126, 2.479, 12.201], [4.4, 3.028, 5.603], [2.857, 0.263, 15.957], [3.531, 5.275, 6.997], [5.571, 2.755, 10.414], [2.949, 4.55, 12.442], [7.236, 1.981, 5.852], [2.794, 10.474, 6.516], [9.833, 9.723, 6.263], [7.792, 6.409, 5.413], [8.612, 1.241, 13.605], [8.176, 1.533, 12.039], [3.943, 6.858, 6.624], [9.882, 0.793, 10.197], [7.516, 4.09, 9.036], [8.862, 7.169, 11.842], [2.828, 7.73, 5.81], [3.059, 2.506, 7.639], [2.815, 0.906, 7.868], [3.138, 3.301, 17.242], [0.484, 1.5, 15.856], [3.068, 6.941, 16.591], [5.616, 1.474, 16.456], [4.917, 8.678, 14.999], [0.436, 5.61, 23.156], [1.992, 3.504, 19.955], [6.677, 4.014, 14.008], [0.093, 4.04, 19.348], [2.187, 8.274, 22.052], [7.435, 5.611, 23.156], [0.269, 2.665, 17.987], [8.991, 3.043, 19.948], [7.436, 6.863, 21.573], [0.671, 0.076, 18.08], [9.185, 8.274, 22.055], [1.023, 7.814, 17.46], [7.434, 4.139, 21.769], [5.682, 3.023, 22.058], [0.434, 9.389, 21.769], [9.184, 4.463, 23.584], [7.437, 0.358, 23.162], [7.433, 1.612, 21.581], [2.416, 8.674, 19.906], [0.435, 0.357, 23.163], [5.69, 9.711, 23.584], [2.185, 4.461, 23.586], [4.978, 10.087, 16.389], [4.016, 9.322, 17.98], [7.438, 9.392, 21.765], [5.575, 8.247, 19.842], [7.412, 8.923, 18.945], [8.266, 2.664, 14.263], [5.68, 1.655, 23.535], [5.502, 6.796, 17.271], [2.183, 6.903, 23.524], [0.594, 8.896, 19.077], [5.685, 6.906, 23.526], [3.934, 5.61, 23.154], [4.09, 10.272, 19.756], [3.932, 4.137, 21.766], [9.183, 9.709, 23.587], [9.187, 1.653, 23.535], [9.514, 1.176, 17.275], [9.334, 8.563, 19.909], [4.208, 7.25, 18.61], [2.182, 1.651, 23.537], [4.946, 6.796, 15.41], [5.682, 4.465, 23.58], [2.077, 1.658, 17.209], [5.67, 3.014, 19.807], [3.174, 6.729, 13.553], [2.183, 3.02, 22.061], [0.435, 6.862, 21.571], [3.935, 6.863, 21.571], [2.188, 9.708, 23.582], [7.792, 10.49, 14.325], [9.188, 6.904, 23.528], [6.897, 6.193, 14.956], [3.763, 5.462, 19.11], [0.435, 1.61, 21.579], [5.99, 0.268, 19.614], [8.1, 8.204, 14.955], [9.183, 3.022, 22.06], [3.787, 3.538, 19.084], [3.932, 1.611, 21.579], [5.688, 8.274, 22.052], [3.209, 1.287, 18.908], [3.937, 0.358, 23.162], [3.94, 9.39, 21.768], [8.524, 0.294, 18.849], [7.291, 1.818, 19.481], [0.435, 4.137, 21.769], [6.696, 9.484, 17.201], [8.104, 7.226, 18.169], [0.792, 6.801, 12.613], [6.355, 3.658, 15.939], [1.83, 7.45, 16.435], [0.924, 10.098, 15.134], [3.586, 5.377, 13.324], [1.35, 7.788, 15.122], [4.661, 5.084, 14.091], [9.352, 9.943, 16.04], [7.674, 2.271, 17.396], [5.512, 0.26, 11.709], [8.946, 6.341, 17.601], [8.935, 6.276, 16.2], [9.814, 5.524, 18.318], [8.36, 9.519, 15.166], [1.762, 9.248, 13.116], [7.986, 6.903, 15.423], [0.994, 0.473, 11.893], [6.523, 2.474, 16.552]]}, "structure_after_r2SCAN": {"cell_angstrom": [10.5, 10.5, 29.0], "elements": "O O O Si O Si O Si O O O Si Si O Si O Si O O Si O O O Si Si O O O Si Si O Si O Si O Si O Si O Si O O Si O Si O O O O Si O O O O O O O O O O Si O Si O Si O O O O O Si O O O O O Hf O Hf Hf Hf Hf O O O O Hf O O Hf O O Hf O O Hf O O Hf O O O Hf O O O O Hf O Hf Hf O O O Hf O Hf O Hf O Hf O O Hf O O O O O O O O O O Hf Hf O Hf O Hf O O Hf O O O O O B Tm B O O O O O B O O B O B Tm B", "tags": "00010110010111000001011011011100011010101001101101001010110000110101000111112111221121212222221222112111212122122211121211122221211211212212211211111111111111111111", "positions_angstrom": [[5.747, 2.725, 7.757], [1.735, 3.892, 5.788], [0.318, 4.396, 7.935], [6.541, 2.801, 9.165], [6.294, 5.914, 7.617], [5.001, 1.95, 11.701], [1.808, 3.805, 10.093], [0.259, 4.372, 6.308], [9.318, 0.576, 5.527], [6.973, 5.416, 12.443], [5.131, 6.697, 5.521], [10.225, 6.892, 11.222], [0.917, 4.933, 9.356], [3.362, 2.08, 11.522], [8.843, 1.992, 6.187], [10.344, 5.91, 5.904], [7.461, 5.685, 8.719], [9.013, 8.357, 6.167], [1.593, 8.544, 7.891], [6.221, 9.462, 11.239], [6.5, 4.325, 5.566], [5.622, 9.006, 9.81], [9.884, 0.59, 13.402], [5.953, 2.95, 6.168], [1.677, 7.816, 9.322], [6.292, 8.061, 12.062], [3.918, 0.04, 8.754], [10.254, 5.496, 10.365], [1.622, 7.718, 13.465], [4.224, 8.962, 9.077], [9.634, 3.344, 5.697], [9.035, 6.769, 6.369], [1.346, 0.962, 8.559], [2.267, 3.338, 11.61], [7.778, 9.855, 10.937], [6.416, 5.857, 5.988], [0.365, 8.075, 10.245], [2.049, 9.017, 6.408], [7.423, 1.457, 9.401], [10.226, 0.905, 8.59], [7.059, 6.485, 10.037], [4.352, 7.884, 7.86], [3.193, 3.701, 6.516], [1.856, 6.235, 9.072], [7.228, 6.76, 11.643], [0.735, 9.336, 5.551], [2.993, 8.451, 10.037], [5.511, 2.71, 12.997], [9.304, 1.963, 7.756], [8.222, 0.861, 10.654], [8.743, 6.346, 7.941], [9.842, 10.011, 7.863], [1.045, 2.582, 12.287], [4.4, 3.028, 5.603], [2.495, 0.457, 15.857], [3.531, 5.275, 6.997], [5.509, 2.788, 10.382], [2.825, 4.681, 12.338], [7.236, 1.981, 5.852], [2.794, 10.474, 6.516], [9.833, 9.723, 6.263], [7.792, 6.409, 5.413], [8.418, 1.384, 13.561], [8.088, 1.734, 11.968], [3.943, 6.858, 6.624], [9.844, 0.842, 10.19], [7.516, 4.09, 9.036], [8.779, 7.261, 11.757], [2.828, 7.73, 5.81], [3.059, 2.506, 7.639], [2.815, 0.906, 7.868], [2.825, 3.577, 17.03], [0.135, 1.621, 15.701], [2.677, 7.141, 16.586], [5.245, 1.659, 16.191], [4.549, 8.771, 14.918], [0.063, 5.852, 22.948], [1.616, 3.668, 19.743], [6.486, 4.166, 13.979], [-0.242, 4.306, 19.173], [1.814, 8.517, 21.843], [7.062, 5.853, 22.948], [-0.093, 3.028, 17.702], [8.649, 3.29, 19.718], [7.063, 7.105, 21.364], [0.316, 0.43, 17.985], [8.812, 8.516, 21.846], [0.664, 8.367, 17.161], [7.06, 4.381, 21.56], [5.309, 3.266, 21.85], [0.061, 9.632, 21.56], [8.81, 4.705, 23.375], [7.063, 0.601, 22.954], [7.06, 1.855, 21.372], [2.043, 8.869, 19.695], [0.062, 0.6, 22.954], [5.316, 9.954, 23.375], [1.812, 4.703, 23.378], [4.595, 10.266, 16.223], [3.673, 9.543, 17.837], [7.065, 9.634, 21.557], [5.224, 8.505, 19.68], [7.046, 9.174, 18.765], [8.077, 2.792, 14.262], [5.307, 1.897, 23.326], [5.109, 6.946, 17.261], [1.81, 7.145, 23.316], [0.212, 9.243, 18.957], [5.312, 7.148, 23.318], [3.561, 5.853, 22.946], [3.737, 10.55, 19.574], [3.558, 4.38, 21.558], [8.81, 9.952, 23.378], [8.813, 1.895, 23.326], [9.159, 1.483, 17.128], [8.959, 8.811, 19.708], [3.788, 7.477, 18.575], [1.809, 1.893, 23.329], [4.643, 6.908, 15.4], [5.309, 4.707, 23.372], [1.724, 1.957, 17.015], [5.306, 3.265, 19.6], [2.997, 6.818, 13.531], [1.81, 3.263, 21.853], [0.062, 7.104, 21.363], [3.562, 7.106, 21.363], [1.814, 9.951, 23.373], [7.49, 10.661, 14.171], [8.814, 7.146, 23.32], [6.607, 6.391, 14.931], [3.227, 5.696, 18.975], [0.062, 1.853, 21.371], [5.626, 0.517, 19.409], [7.788, 8.405, 14.85], [8.81, 3.265, 21.852], [3.427, 3.787, 18.894], [3.559, 1.854, 21.371], [5.315, 8.517, 21.844], [2.874, 1.555, 18.683], [3.564, 0.6, 22.953], [3.566, 9.633, 21.56], [8.171, 0.54, 18.687], [6.928, 2.067, 19.306], [0.062, 4.38, 21.561], [6.322, 9.708, 17.016], [7.745, 7.484, 17.953], [0.702, 6.824, 12.493], [6.004, 3.878, 15.857], [1.476, 7.661, 16.318], [0.575, 10.107, 15.28], [3.429, 5.486, 13.256], [1.008, 7.757, 14.98], [4.494, 5.181, 14.012], [8.933, 10.181, 15.995], [7.269, 2.443, 17.228], [5.415, 0.332, 11.684], [8.664, 6.625, 17.464], [8.704, 6.503, 16.068], [9.566, 5.897, 18.228], [8.003, 9.723, 15.086], [1.589, 9.307, 13.104], [7.703, 7.114, 15.341], [0.873, 0.566, 11.996], [6.137, 2.645, 16.392]]}, "notes_on_the_results": {"known_limit": "Where our DFT code holds a lanthanide's 4f shell in the core, it uses pslibrary's PAW files with an added f projector. That projector was set by agreement with VASP, so a repeat in VASP isn't wholly independent. "}, "run_times": ["melt and quench of 2 cells with the learned potential PET-MAD, 64 runs (164 atoms): 2,099 to 4,952 s each on 4 vCPUs (AMD EPYC, Intel Xeon).", "r²SCAN relaxation in our DFT code, 128 runs (164 atoms): 104 to 811 s each on 16 vCPUs (AMD EPYC, Intel Xeon).", "HSE06 single point in our DFT code, 4 runs (164 atoms): 453 to 1,046 s each on 16 vCPUs (AMD EPYC, Intel Xeon)."]}